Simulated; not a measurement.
{"formula": "Ba2SrZn6", "space_group": "P6/mmm", "property": "plasma frequency and Fermi velocity", "method": {"name": "r²SCAN", "program": "The DFT code and BoltzTraP2 26.3.1", "known_error": "In our tests on 28 metals, its plasma frequencies missed the measured ones by 13% in the median and were mostly too high, most of all in the magnets Fe and FeSn, at 1.7 and 2.6 times the measured."}, "notes": ["BoltzTraP2 interpolated the bands from 209 irreducible k-points. The sums over the Fermi surface are at 300 K, without spin–orbit coupling. The plasma frequency is Drude's, unscreened. All electrons are taken to have one mean free path λ, which isn't calculated. Correlations that make electrons heavier are left out."], "structure": {"cell": {"a": 7.928, "c": 4.504}, "sites": [["Ba", "2c", "1/3", "2/3", 0], ["Sr", "1a", 0, 0, 0], ["Zn", "6k", 0.3282, 0, 0.5]], "relaxed_in": "r²SCAN", "starting_structure": "a calculated one from the Alexandria database"}, "values": {"plasma_frequency_eV": 4.21, "rms_fermi_velocity_1e5_m_per_s": 5.16, "resistivity_times_mean_free_path_1e-16_ohm_m2": 16.1, "lowest_plasma_frequency_eV": 4.1, "highest_plasma_frequency_eV": 4.42, "resistivity_times_mean_free_path_along_best_axis_1e-16_ohm_m2": 12.8, "resistivity_times_mean_free_path_along_worst_axis_1e-16_ohm_m2": 18.4}, "ground_state": {"method": "r²SCAN", "program": "dft", "energy_above_hull_meV_per_atom": 23, "magnetic_order": "none"}, "notes_on_the_results": {"notes": ["The plasma frequency is 4.10 eV in the ab plane and 4.42 along c, with a root mean square of 4.21. On their own k-mesh, these sums have 0.69 states per eV and atom at the Fermi level.", "The resistivity times λ is 18.4 × 10⁻¹⁶ Ω m² in the ab plane and 12.8 along c, with a harmonic mean of 16.1."]}, "run_times": {"this_property": ["r²SCAN single point with band energies (9 atoms, 225 k-points, bands at 42 k-points): 15 s on 4 vCPUs (AMD EPYC).", "r²SCAN single point with band energies, 4 runs (9 atoms, 225 k-points): from 8 s (bands at 96 k-points) to 13 s (bands at 320 k-points) on 16 vCPUs (AMD EPYC), summing to 45 s.", "BoltzTraP2, band interpolation and Boltzmann transport, 3 runs (9 atoms, 7 bands): from 9 s (42 irreducible k-points) to 10 s (209 irreducible k-points) on 4 vCPUs (Intel Xeon), summing to 29 s.", "Together these used 15 vCPU-minutes."]}}